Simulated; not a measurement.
{"formula": "LaFeSn3", "space_group": "I4mm", "property": "Mössbauer parameters", "of": {"nucleus": "119Sn"}, "method": {"name": "r²SCAN", "program": "dft", "known_error": "In our tests its isomer shifts missed 27 measured ones by 0.12 mm/s on average, and its splittings were typically a quarter off, and too large for tin(II)."}, "notes": ["The parameters are for atoms at rest. Velocities are for the γ ray of 23.87 keV. The splitting has the sign of eQVzz, for the excited level's tabulated quadrupole moment Q of −132 mb (Stone, IAEA, INDC(NDS)-0833, 2021). A site's number counts its element's sites in the structure's order.", "The hyperfine field rests on the calculated magnetic order, leaves out its orbital and dipolar parts, and isn't given as a value. At Sb in Pd₂MnSb it was 15% too large (Phys. Rev. C 13, OSTI 7362589).", "The isomer shift is against CaSnO₃ or SnO₂, from the density at the nucleus by a straight line that is fitted to the measured shifts of 27 sites. How well it ranks similar crystals hasn't been tested.", "Spin–orbit coupling is left out, which can move the gradients at and beside Sn. In our tests it moved some heavy elements' by next to nothing, and Bi's in Bi₂Se₃ by over half.", "The gradients are those of the magnetic state, whose order, uneven filling of the orbitals or slight distortion can give a site a gradient or an asymmetry that the structure's symmetry forbids.", "Where the asymmetry is near 1, the signs and Vzz's axis say little.", "The remaining notes are on the crystal's structure and ground state.", "r²SCAN puts the magnetic metals Cr, Fe and Co too low in energy beside many of their compounds, so one that has been made can seem unstable, most of all where that element is among its competing phases. r²SCAN puts grey tin, the reference for Sn, about 0.1 eV per atom too far below white tin, the metal (against the real difference in Mehl et al., arXiv:2010.07168). So a metal's formation energy can be about 0.1 eV too high for each Sn atom, as our fit to measured intermetallics also finds, with a wide scatter. That changes its energy above the hull only where elemental Sn is a competing phase.", "r²SCAN can give a metal moments that are too large, or that the real one lacks, and can choose the wrong order."], "structure": {"cell": {"a": 4.804, "c": 10.773}, "sites": [["La", "2a", 0, 0, 0], ["Fe", "2a", 0, 0, 0.3125], ["Sn", "2a", 0, 0, 0.5441], ["Sn", "4b", 0, 0.5, 0.2343]], "relaxed_in": "r²SCAN", "starting_structure": "a calculated one from the Alexandria database"}, "values": {"sites": {"Sn1": {"isomer_shift_mm_per_s": 2.11, "quadrupole_splitting_mm_per_s": 0.65, "Vzz_1e21_V_per_m2": -7.89, "asymmetry": 0, "Vzz_axis": "along c (towards a neighbouring Fe)", "contact_hyperfine_field_T": null}, "Sn2": {"isomer_shift_mm_per_s": 2.16, "quadrupole_splitting_mm_per_s": -2.27, "Vzz_1e21_V_per_m2": 24.8, "asymmetry": 0.81, "Vzz_axis": "at right angles to c", "contact_hyperfine_field_T": null}}, "mean_isomer_shift_mm_per_s": 2.14}, "ground_state": {"method": "r²SCAN", "program": "dft", "energy_above_hull_meV_per_atom": 124, "magnetic_order": "ferromagnetic"}, "notes_on_the_results": {"notes": ["At Sn1 the calculation gives a contact hyperfine field of −21.9 T, counted as positive along the crystal's net spin moment.", "At Sn2 the calculation gives a contact hyperfine field of −25.3 T, counted as positive along the crystal's net spin moment.", "By Löwdin's projections, Sn1's valence shell holds 1.46 s and 2.83 p electrons, of which the p orbital along the axis of Vzz holds 0.97 electrons, and the two across it 0.93 each on average; Sn2's valence shell holds 1.49 s and 2.72 p electrons, of which the p orbital along the axis of Vzz holds 0.73 electrons, and the two across it 0.99 each on average. These counts move charge from anions to cations, so they compare only between sites with like neighbours, and to about 0.03 electron. In our tests such counts followed large changes of a gradient, but not always those of about 10%. In a few test crystals an s electron was worth about +3.6 mm/s of shift, and a p electron −0.4."]}, "run_times": {"this_property": ["r²SCAN single point with electric field gradients (5 atoms, 3,200 k-points, spin-polarised): 75 s on 16 vCPUs (Intel Xeon).", "r²SCAN single point with electric field gradients (5 atoms, 1,600 k-points, spin-polarised): 69 s on 4 vCPUs (AMD EPYC).", "r²SCAN single point (5 atoms, 800 k-points, spin-polarised): 43 s on 4 vCPUs (AMD EPYC).", "Together these used 27 vCPU-minutes."]}}